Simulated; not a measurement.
{"formula": "CdZn3Se4", "space_group": "Amm2", "property": "Seebeck coefficient against doping and temperature", "of": {"carriers": "electrons"}, "method": {"name": "Boltzmann equation at a constant relaxation time, on r²SCAN's bands with spin–orbit coupling and without rVV10", "program": "The DFT code and BoltzTraP2 26.3.1"}, "notes": ["BoltzTraP2 interpolated the bands from 187 k-points that symmetry leaves distinct, and misses further points near the edges by about 1 meV.", "Each mass is that of one parabolic band with as many electrons and the same conductivity or Seebeck coefficient.", "The values without an axis are for grains of all orientations side by side.", "While one sign of carrier conducts, the coefficient depends on how the relaxation time changes with energy, and not on its length. The second set of values has scattering in proportion to the density of states, which in doped crystals missed measurements by more, nearly always falling short, and sometimes had the wrong sign.", "The highest power factor is sought among the dopings of 10¹⁷ to 10²¹ per cm³ that give the coefficient the carriers' own sign, and leave the Fermi level within 0.5 eV of the gap.", "Doping only moves the Fermi level in the static crystal's bands, which is crude at 10²¹ per cm³. Phonon drag and polarons are left out, and whether the crystal can be so doped or so heated isn't calculated.", "The remaining notes are on the crystal's structure and ground state.", "The gap in r²SCAN+rVV10 is typically 20 to 30% too narrow, by our tests."], "caution": "Some of these results are doubtful; see the notes after them.", "structure": {"cell": {"a": 4.057, "b": 8.147, "c": 11.548}, "sites": [["Cd", "2a", 0, 0, 0], ["Zn", "2a", 0, 0, 0.4969], ["Zn", "4e", 0.5, 0.2486, 0.2477], ["Se", "2b", 0.5, 0, 0.3722], ["Se", "2b", 0.5, 0, 0.8606], ["Se", "4d", 0, 0.2381, 0.6284]], "relaxed_in": "r²SCAN+rVV10", "starting_structure": "a calculated one from the Materials Project"}, "values": {"net_doping_per_cm3": [1e+18, 1e+19, 1e+20, 1e+21], "seebeck_coefficient_microvolt_per_K": {"300 K": [-227, -79, -22, null], "600 K": [-317, -141, -44, null], "900 K": [-374, -189, -65, null]}, "seebeck_coefficient_with_scattering_by_density_of_states_microvolt_per_K": {"300 K": [-178, -45, -5, null], "600 K": [-261, -92, -10, null], "900 K": [-312, -131, -19, null]}, "seebeck_coefficient_by_axis_microvolt_per_K": {"a": {"300 K": [-227, -79, -22, null], "600 K": [-317, -141, -44, null], "900 K": [-374, -189, -65, null]}, "b": {"300 K": [-227, -79, -22, null], "600 K": [-317, -141, -43, null], "900 K": [-373, -188, -64, null]}, "c": {"300 K": [-228, -79, -22, null], "600 K": [-317, -142, -44, null], "900 K": [-374, -189, -65, null]}}, "conductivity_over_relaxation_time_1e18_per_ohm_m_s": {"300 K": [0.22, 2.0, 14, null], "600 K": [0.2, 1.9, 13, null], "900 K": [0.19, 1.8, 13, null]}, "conductivity_over_relaxation_time_by_axis_1e18_per_ohm_m_s": {"a": {"300 K": [0.22, 2.0, 14, null], "600 K": [0.2, 1.9, 14, null], "900 K": [0.19, 1.8, 13, null]}, "b": {"300 K": [0.22, 2.0, 13, null], "600 K": [0.2, 1.9, 13, null], "900 K": [0.19, 1.8, 13, null]}, "c": {"300 K": [0.21, 2.0, 13, null], "600 K": [0.2, 1.9, 13, null], "900 K": [0.18, 1.7, 13, null]}}, "undoped_seebeck_coefficient_microvolt_per_K": {"900 K": -576}, "undoped_seebeck_coefficient_with_scattering_by_density_of_states_microvolt_per_K": {"900 K": -790}, "undoped_seebeck_coefficient_by_axis_microvolt_per_K": {"a": {"900 K": -514}, "b": {"900 K": -632}, "c": {"900 K": -586}}, "undoped_conductivity_over_relaxation_time_1e18_per_ohm_m_s": {"900 K": 0.00073}, "undoped_conductivity_over_relaxation_time_by_axis_1e18_per_ohm_m_s": {"a": {"900 K": 0.00076}, "b": {"900 K": 0.0007}, "c": {"900 K": 0.00071}}, "undoped_carriers_of_each_sign_per_cm3": {"900 K": 3300000000000000.0}, "fermi_level_above_the_conduction_band_bottom_eV": {"300 K": [0.01, 0.13, 0.49, null], "600 K": [-0.05, 0.11, 0.48, null], "900 K": [-0.14, 0.07, 0.47, null]}, "conductivity_mass_in_electron_masses": {"300 K": [0.13, 0.14, 0.21, null], "600 K": [0.14, 0.15, 0.21, null], "900 K": [0.15, 0.16, 0.22, null]}, "seebeck_mass_in_electron_masses": {"300 K": [0.12, 0.13, 0.16, null], "600 K": [0.13, 0.13, 0.16, null], "900 K": [0.13, 0.13, 0.16, null]}, "highest_power_factor_over_relaxation_time_1e10_W_per_m_K2_s": {"300 K": 1.4, "600 K": 3.8, "900 K": 6.8}, "doping_at_that_power_factor_per_cm3": {"300 K": 4e+18, "600 K": 1e+19, "900 K": 2e+19}, "seebeck_coefficient_at_that_power_factor_microvolt_per_K": {"300 K": -133, "600 K": -134, "900 K": -135}, "gap_of_these_bands_eV": 1.41}, "ground_state": {"method": "r²SCAN+rVV10", "program": "dft", "energy_above_hull_meV_per_atom": 19, "magnetic_order": "none"}, "notes_on_the_results": {"notes": ["The bands have a gap of 1.41 eV, against a gap of 1.51 eV without spin–orbit coupling.", "Within 0.3 eV of their bottom, the conduction bands have minima at Γ (one valley).", "The undoped values hang on the gap, and the coefficient above all on the assumption that electrons and holes have the same relaxation time. At 900 K they hold only for a perfect crystal, since a real one's defects can outnumber so few carriers. At 900 K the coefficient can be tens of μV/K off, since the sums count no state over 18 kT from the Fermi level. At 300 and 600 K the gap is too wide for the sums to give them.", "A null Seebeck coefficient at one doping is where the Fermi level would lie over 0.5 eV beyond the gap, which wasn't calculated.", "The remaining notes are on the crystal's structure and ground state.", "Another structure of this formula, one from the Materials Project in space group P-43m, lies 6 meV per atom below the crystal."], "on_the_method": {"known_error": "In our only tests with gaps over 1 eV in r²SCAN, on three oxides and TiCoSb, whose gaps reach 2.2 eV, it fell short of all 14 measured coefficients, typically by a third."}}, "run_times": {"this_property": ["r²SCAN single point, 2 runs (8 atoms): 9 s (54 k-points) and 20 s (224 k-points) on 4 vCPUs (AMD EPYC).", "r²SCAN single point with band energies, 2 runs (8 atoms, 54 k-points): 8 s (bands at 4 k-points) and 14 s (bands at 76 k-points) on 4 vCPUs (AMD EPYC).", "r²SCAN+SOC single point with band energies, 4 runs (8 atoms, 54 k-points): from 16 s (bands at 21 k-points) to 38 s (bands at 89 k-points) on 16 vCPUs (AMD EPYC), summing to 1.7 min.", "BoltzTraP2, band interpolation and Boltzmann transport (8 atoms, 14 bands, 187 irreducible k-points): 14 s on 4 vCPUs (Intel Xeon).", "BoltzTraP2, band interpolation and search for valleys (8 atoms, 14 bands, 187 irreducible k-points): 11 s on 4 vCPUs (Intel Xeon).", "Together these used 32 vCPU-minutes."]}}